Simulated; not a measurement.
{"formula": "TbGa6", "space_group": "P4/nbm", "property": "Raman spectrum", "method": {"name": "harmonic modes at Γ, from force constants by perturbation theory in r²SCAN", "program": "Our DFT code, with our own scripts for the modes and their symmetries", "known_error": "In our tests on 8 metals, half of 23 measured Raman lines were met within 2.1%, but three were 13 to 15% off; none of those crystals had an imaginary mode at Γ."}, "notes": ["The lines' areas aren't calculated.", "A negative frequency is an imaginary one.", "The k-points can move a metal's low modes far: in our tests a denser mesh raised one by half in one metal, and made a large imaginary one real in another.", "Our tests of these vibrations against measurement had no crystal with a partly filled 4f shell in the core.", "The remaining notes are on the crystal's structure and ground state.", "Tb is calculated as trivalent, with its 4f electrons held in the core, so their moment and levels are left out. Its PAW file is pslibrary's, regenerated with an added f projector that was set by agreement with VASP."], "caution": "Some of these results are doubtful; see the notes after them.", "structure": {"origin_choice": 2, "cell": {"a": 5.93, "c": 7.512}, "sites": [["Tb", "2c", 0.75, 0.25, 0], ["Ga", "4g", 0.25, 0.25, 0.1611], ["Ga", "8m", 0.0614, 0.9386, 0.349]], "relaxed_in": "r²SCAN", "starting_structure": "a calculated one from the Materials Project"}, "values": {"lines_allowed_by_symmetry": 13, "strongest_line_cm-1": null, "strongest_line_percent_of_area": null, "strongest_line_efficiency_1e-9_per_cm_per_sr": null, "total_efficiency_1e-9_per_cm_per_sr": null, "lines": [{"frequency_cm-1": -23, "symmetry": "Eg", "kinetic_energy_and_motion": "Ga 97%"}, {"frequency_cm-1": 57, "symmetry": "A1g", "kinetic_energy_and_motion": "Ga 100%"}, {"frequency_cm-1": 65, "symmetry": "Eg", "kinetic_energy_and_motion": "Ga 100%"}, {"frequency_cm-1": 67, "symmetry": "B2g", "kinetic_energy_and_motion": "Ga 99%"}, {"frequency_cm-1": 94, "symmetry": "Eg", "kinetic_energy_and_motion": "Tb 91%"}, {"frequency_cm-1": 99, "symmetry": "B2g", "kinetic_energy_and_motion": "Tb 95%"}, {"frequency_cm-1": 127, "symmetry": "B1g", "kinetic_energy_and_motion": "Ga 100%"}, {"frequency_cm-1": 157, "symmetry": "Eg", "kinetic_energy_and_motion": "Ga 95%"}, {"frequency_cm-1": 199, "symmetry": "Eg", "kinetic_energy_and_motion": "Ga 99%"}, {"frequency_cm-1": 226, "symmetry": "A1g", "kinetic_energy_and_motion": "Ga 100%"}, {"frequency_cm-1": 233, "symmetry": "B2g", "kinetic_energy_and_motion": "Ga 97%"}, {"frequency_cm-1": 239, "symmetry": "Eg", "kinetic_energy_and_motion": "Ga 100%"}, {"frequency_cm-1": 266, "symmetry": "A1g", "kinetic_energy_and_motion": "Ga 100%"}], "optical_modes_by_where_symmetry_allows_them": {"Raman": "3A1g + B1g + 3B2g + 6Eg", "infrared": "3A2u + 5Eu", "neither Raman nor infrared": "2A1u + 2A2g + 2B1u + B2u"}}, "ground_state": {"method": "r²SCAN", "program": "our DFT code", "energy_above_hull_meV_per_atom": 0, "magnetic_order_without_4f_moments": "none"}, "notes_on_the_results": {"notes": ["In r²SCAN the crystal has no gap, so any laser would be in resonance.", "An imaginary frequency means that in r²SCAN the crystal would distort along that vibration. Moving the atoms along the vibration at 23i cm⁻¹ would lower the space group to P4bm.", "An imaginary mode, A2u at 23i cm⁻¹, isn't Raman-active, and so isn't among the lines.", "Its harmonic spectrum, by frozen waves, has a mode of 24i cm⁻¹ at Γ, so the crystal may distort at 0 K, and all of this is for the undistorted structure."]}, "run_times": {"this_property": ["Our DFT code, r²SCAN DFPT Γ-point phonons with their ground state (14 atoms, 360 k-points): 27 min on 16 vCPUs (Intel Xeon)."]}}